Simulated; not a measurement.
{"formula": "KNa2GaO3", "space_group": "Pnma", "property": "refractive index and optical absorption", "method": {"name": "r²SCAN by independent particles, moved to HSE06's gap, without excitons, local fields, phonons or spin–orbit coupling", "program": "dft", "known_error": "In our tests on 54 crystals with direct gaps over 1.2 eV, it missed the refractive index measured below the gap by 3% on average, while Abbe numbers were about a quarter too high, and absorption near the edge was often only half the measured."}, "notes": ["The remaining notes are on the crystal's structure and ground state.", "The gap in r²SCAN is typically 20 to 30% too narrow, by our tests."], "values": {"refractive_index_at_long_wavelengths": 1.65, "electronic_permittivity": 2.73, "refractive_index_at_589_nm": 1.68, "refractive_index_at_589_nm_by_polarisation": {"along a": 1.67, "along b": 1.68, "along c": 1.69}, "birefringence_at_long_wavelengths": 0.024, "birefringence_at_589_nm": 0.026, "abbe_number": 32, "onset_of_direct_absorption_at_1_per_μm_eV": 4.36, "onset_above_band_gap_eV": 0.05, "onset_of_direct_absorption_at_10_per_μm_eV": 5.08, "direct_absorption_at_589_nm_per_μm": 0, "efficiency_of_an_ideal_solar_cell_0.5_μm_thick_by_direct_absorption_percent": 0.0}, "structure": {"cell": {"a": 6.486, "b": 6.131, "c": 10.15}, "sites": [["K", "4c", 0.1592, 0.25, 0.4653], ["Na", "8d", 0.0108, 0.0095, 0.769], ["Ga", "4c", 0.169, 0.25, 0.0103], ["O", "4a", 0, 0, 0], ["O", "4c", 0.2799, 0.25, 0.1753], ["O", "4c", 0.3289, 0.25, 0.8623]], "relaxed_in": "r²SCAN", "starting_structure": "a calculated one from the Materials Project"}, "ground_state": {"method": "r²SCAN", "program": "dft", "energy_above_hull_meV_per_atom": 0, "magnetic_order": "none"}, "notes_on_the_results": {"notes": ["Every transition is moved up by 0.99 eV, which makes the least direct gap 4.31 eV, as in HSE06. That is also its band gap.", "The transition across r²SCAN's least direct gap, at Γ, is allowed: its Kane energy 2|p|²/m is 1.27 eV, as a mean over polarisations (0.00 along a, 3.8 along b and 0.00 along c). Another strong transition lies only 0.05 eV higher, and isn't counted.", "Some polarisation reaches 1 per μm at 4.32 eV, and at 4.65 eV all of them do, a spread of 0.32 eV. By axis, it is first reached at 4.37 eV along a, 4.32 eV along b and 4.65 eV along c.", "Up to 11 eV, the mean ε₂, smoothed, has peaks of 1.9 at 7.5 eV, 2.5 at 8.6 eV and 2.1 at 10.2 eV.", "The onsets share the error of HSE06's gap. In our tests on crystals other than halides to which it gave 4 to 6 eV, HSE06 missed 14 measured band gaps by 0.4 eV on average, nearly always too narrow, and 28 edges of absorption by as much, either way."]}, "run_times": {"this_property": ["HSE06 single point with band energies (28 atoms, 18 k-points, bands at 7 k-points): 52 s on 16 vCPUs (AMD EPYC).", "r²SCAN single point with independent-particle optics, 2 runs (28 atoms, 48 k-points): 35 s (1 k-point for the optics, 45 empty bands) and 13 min (86 empty bands) on 4 vCPUs (AMD EPYC).", "Together these used 68 vCPU-minutes."]}}